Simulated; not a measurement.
{"film": "hydrogenated amorphous silicon carbonitride (SiCN:H) with 39% H", "guest": "Rb", "charge": "+1", "method": "Plane-wave PAW DFT in our DFT code, at Γ, in fixed periodic cells with one added atom of the guest. Many starts were proposed by a learned potential, and r²SCAN found every structure here, with a cutoff of 330 eV, coarse grids and a held total spin. Energies are single points at those structures, with a free spin and the program's search for lower electronic states, in r²SCAN, r²SCAN+rVV10 and PBEsol at 570 eV, and in HSE06 and DD-PBE0 at 510 eV. (The cutoffs are smooth, and the program's warnings quote their upper ends, 10% higher.) Another method may prefer another site, spin or path than r²SCAN's. DD-PBE0 is PBE0 with 1/ε∞ of exact exchange, here 0.3. A full shell with a wide gap was tested for a magnetic state only in r²SCAN. There is no spin–orbit coupling, and no thermal or zero-point term. A cell's highest filled and lowest empty Kohn–Sham levels are given where they lie at the guest, shifted for its images, which can put them outside the gap.", "cells": "The film is modelled by 5 periodic cells, with no surface, which were chosen from 12 for a low energy and a wide gap. Each was built from chosen groups, with no dangling bond, by Wooten, Winer and Weaire's bond switching on our own rough springs, at a chosen 1.9 g/cm³, so its chemistry is assumed, and a deposited film has more defects. The learned potential PET-MAD-S 1.6 then relaxed each, with or without a brief anneal, and kept whichever of 50 or more local disturbances lowered it, and r²SCAN+rVV10 relaxed it to zero stress. This record uses 4 of them.", "check_against_measurements": "This film and charge haven't been checked. In the method's main check, which it missed, singly charged ions' barriers in SiO₂ and As₂Se₃ were about a quarter too low. Six looser comparisons were from 56% too low to 31% too high, and four disputed or doubtful measurements were missed by factors of 2 to 9.", "known_errors": "Cells' barriers scatter by a median 21% of their mean. A missed chain leaves a barrier too high, and a missed site too low. Searched twice as hard from another seed, 11 barriers under 2.8 eV moved by a mean of 7% (37% at worst). Higher ones are usually too high: 11 moved by a mean of 12% (39% at worst), mostly downwards. The RPA, at r²SCAN's structures, differed from 113 full shells' barriers by a mean of 4%, and VASP's r²SCAN from 14 barriers by 1%. In cells four times as large, 9 barriers at charge +1 moved by a mean of 1.4%, and 3 other saddles weren't found again. Real films have rarer and deeper traps, and other defects, than a few small cells do.", "film_alone": {"atoms_in_a_cell": {"Si": 36, "N": 22, "C": 28, "H": 54}, "density_g_per_cm3": 1.89, "r²SCAN_permittivity_at_Γ_as_a_median_of_three_cells": {"static": 4.92, "optical": 3.31}, "gap_at_Γ_eV": {"r²SCAN": 4.04, "r²SCAN+rVV10": 3.95, "PBEsol": 3.52, "HSE06": 4.76, "DD-PBE0": 5.89}}, "definitions": "A cell's barrier is the highest top on the lowest chain of hops found that takes the guest from its lowest site to a site at least 10 Å away, and counts from the lowest site. The search, in r²SCAN, pulled the guest from the low sites in many directions, ran elastic bands between some of them, converged the saddles that mattered, and relaxed to both sides of each. The other methods were run only at the first site and r²SCAN's one or two highest tops, so they can miss their own highest. It's that atom's own barrier, with no field and no other defect. The charge is the whole cell's, and the barrier has no correction for its images. The film's strain energy is that of its atoms as they stand, with the guest taken away, over the untouched film. Its lasting change compares the last site with the first, each emptied and relaxed. Two of the film's atoms count as bonded up to 0.33 Å over their covalent radii's sum, unless both are Si, Ge, B or P and they share two or more N, O or C neighbours. A bond is listed as broken or made only if their distance also changes by over 0.5 Å, and a metal's contacts with metals, Si or Ge aren't listed.", "this_charge's_mean_energy_over_the_stablest_at_mid-gap_eV": {"r²SCAN": 0.0, "HSE06": 0.0}, "mean_barrier_eV": {"r²SCAN": 0.83, "r²SCAN+rVV10": 0.84, "PBEsol": 0.76, "HSE06": 0.81, "DD-PBE0": 0.81}, "methods_spread_percent_of_r²SCAN's": 10, "methods_agree_on_the_cells'_order": true, "rates": {"about": "log₁₀ of the rate a second of such a move, from each method's mean barrier, with an assumed prefactor of 10¹³ a second, no field, and the film and the charge unchanged. An error of 0.2 eV is 1.5 powers of ten at 400 °C.", "100 °C": {"r²SCAN": 1.8, "r²SCAN+rVV10": 1.7, "PBEsol": 2.7, "HSE06": 2.1, "DD-PBE0": 2.1, "r²SCAN's_slowest_and_fastest_cells": [-0.7, 6.6]}, "400 °C": {"r²SCAN": 6.8, "r²SCAN+rVV10": 6.7, "PBEsol": 7.3, "HSE06": 6.9, "DD-PBE0": 6.9, "r²SCAN's_slowest_and_fastest_cells": [5.4, 9.4]}}, "by_cell": {"cell 1": {"search": "103 pulls and 4 bands met 37 sites and 9 converged saddles, in 4,305 force calls, of which the last 3,802 gained little or nothing.", "barrier_eV": {"r²SCAN": 0.48, "r²SCAN+rVV10": 0.46, "PBEsol": 0.42, "HSE06": 0.5, "DD-PBE0": 0.5}, "r²SCAN": {"lowest_site": {"film's_bonds_changed": "none", "neighbours_Å": "H 2.78, H 2.80, H 2.86, H 2.96, N 3.03, H 3.10", "guest's_Bader_charge_e": 0.9, "cell's_moment_μB": 0, "film's_strain_energy_eV": -0.1, "atoms_within_3.6_Å_of_the_guest_xyz": "H -2.66 -0.67 0.45; H 1.45 2.39 0.07; H 1.52 1.13 2.15; H 0.32 -1.84 2.29; N -1.87 2.36 -0.33; H -2.43 1.68 -0.84; H -2.14 -0.74 -2.12; H 0.17 2.26 2.48; H 2.51 -1.72 1.46; H 3.32 -0.58 -0.83; C 1.12 1.88 2.85"}, "highest_top": {"distance_from_the_lowest_site_Å": 9.1, "film's_bonds_changed_since_then": "none", "neighbours_Å": "H 2.62, H 2.65, H 2.66, H 2.76, H 3.00, H 3.00, H 3.08", "guest's_Bader_charge_e": 0.9, "cell's_moment_μB": 0, "film's_strain_energy_eV": 0.14, "atoms_within_3.6_Å_of_the_guest_xyz": "H 2.13 -1.47 0.41; H -2.06 1.63 0.30; H -1.62 -0.21 -2.09; H 0.83 -2.21 1.43; H 2.33 1.77 -0.66; H 1.24 2.71 0.40; H 2.41 1.56 1.11; C 1.80 -2.35 0.96; H -1.74 -2.54 -0.84; C 2.24 2.27 0.30; C -2.57 1.87 -0.64; Si -2.97 0.34 -1.74"}, "hops": [{"top_eV": 0.29, "top_is": "a site with next to no barrier beside it", "neighbours_at_the_top_Å": "H 2.68, H 2.70", "next_site_eV": 0.08, "neighbours_there_Å": "H 2.70, H 2.73, H 2.74, H 2.89, N 3.13, N 3.24", "guest_moves_Å": 6.5, "film's_largest_move_Å": 1.7, "lesser_sites_passed": 3}, {"top_eV": 0.27, "neighbours_at_the_top_Å": "H 2.74, H 2.85, H 2.90, H 3.03", "next_site_eV": 0.14, "neighbours_there_Å": "H 2.85, H 2.93, N 3.08, H 3.09", "guest_moves_Å": 3.9, "film's_largest_move_Å": 1.1, "lesser_sites_passed": 1}, {"top_eV": 0.48, "neighbours_at_the_top_Å": "H 2.62, H 2.65, H 2.66, H 2.76, H 3.00, H 3.00, H 3.08", "next_site_eV": 0.0, "neighbours_there_Å": "H 2.78, H 2.80, H 2.85, H 2.95, N 3.03, H 3.09", "guest_moves_Å": 5.7, "film's_largest_move_Å": 0.7}], "film's_bonds_changed_at_the_end": "none", "lasting_change_in_the_film_eV": 0.0}}, "cell 2": {"search": "147 pulls and 3 bands met 39 sites and 10 converged saddles, in 5,427 force calls, of which the last 3,757 gained little or nothing.", "barrier_eV": {"r²SCAN": 0.99, "r²SCAN+rVV10": 1.01, "PBEsol": 0.91, "HSE06": 0.95, "DD-PBE0": 0.94}, "r²SCAN": {"lowest_site": {"film's_bonds_changed": "none", "neighbours_Å": "H 2.68, H 2.69, H 2.78, H 2.94, H 2.95, H 2.95, H 3.07, N 3.08", "guest's_Bader_charge_e": 0.88, "cell's_moment_μB": 0, "film's_strain_energy_eV": 0.27, "atoms_within_3.6_Å_of_the_guest_xyz": "H -1.50 1.53 -1.60; H -1.46 1.16 1.94; H 2.40 -0.46 1.34; H 2.33 0.50 -1.73; H 2.78 0.94 0.30; H -0.54 0.47 -2.86; H 0.23 -3.02 -0.49; N 1.23 2.78 -0.45; H -2.86 1.15 -0.52; C -2.33 1.96 -1.04; H -2.21 -1.74 1.71; C 3.09 0.38 1.18; H 1.80 -0.92 -2.67; C 2.08 0.13 -2.72; H 2.19 2.57 -0.72; N -0.58 3.14 1.40; H -3.34 -0.79 0.69; H 0.77 -2.89 1.91; H 0.76 0.84 3.39; H 2.18 -2.74 0.82"}, "highest_top": {"distance_from_the_lowest_site_Å": 2.8, "film's_bonds_changed_since_then": "none", "neighbours_Å": "H 2.50, H 2.52, H 2.62, H 2.62, H 2.67, H 2.79, H 2.83", "guest's_Bader_charge_e": 0.88, "cell's_moment_μB": 0, "film's_strain_energy_eV": 0.55, "atoms_within_3.6_Å_of_the_guest_xyz": "H 0.78 2.09 -1.13; H 0.49 -1.24 2.13; H -1.97 -1.59 0.65; H 0.48 0.85 -2.43; H -0.74 -2.56 -0.20; H -0.15 2.03 1.90; H 1.16 0.93 2.41; C 0.45 1.91 -2.15; C -1.81 -2.38 -0.09; H 1.50 2.31 1.35; C 0.90 1.96 2.19; H -1.56 -1.15 -2.50; H -1.18 -1.27 2.78; H -2.22 1.84 -1.66; C -0.15 -1.62 2.92; H 1.71 -3.06 0.44"}, "hops": [{"top_eV": 0.99, "neighbours_at_the_top_Å": "H 2.50, H 2.52, H 2.62, H 2.62, H 2.67, H 2.79, H 2.83", "next_site_eV": 0.23, "neighbours_there_Å": "H 2.80, H 2.94, H 3.00, N 3.16", "guest_moves_Å": 5.7, "film's_largest_move_Å": 1.2, "lesser_sites_passed": 1}, {"top_eV": 0.62, "neighbours_at_the_top_Å": "H 2.52, H 2.63, H 2.64, H 2.68, H 2.69, H 2.70, H 2.82", "next_site_eV": 0.02, "neighbours_there_Å": "H 2.56, H 2.64, H 2.75, H 2.86, H 2.89, H 2.99", "guest_moves_Å": 8.2, "film's_largest_move_Å": 0.2, "lesser_sites_passed": 2}], "film's_bonds_changed_at_the_end": "none", "lasting_change_in_the_film_eV": 0.0}}, "cell 3": {"search": "148 pulls and 3 bands met 35 sites and 14 converged saddles, in 4,585 force calls, of which the last 3,692 gained little or nothing.", "barrier_eV": {"r²SCAN": 1.02, "r²SCAN+rVV10": 1.02, "PBEsol": 0.9, "HSE06": 0.97, "DD-PBE0": 0.95}, "r²SCAN": {"lowest_site": {"film's_bonds_changed": "none", "neighbours_Å": "H 2.69, H 2.80, H 2.84, H 2.90, H 2.99, H 3.09, N 3.27, N 3.27", "guest's_Bader_charge_e": 0.89, "cell's_moment_μB": 0, "film's_strain_energy_eV": 0.32, "atoms_within_3.6_Å_of_the_guest_xyz": "H 0.39 2.35 -1.25; H -2.46 -1.01 -0.89; H 1.25 -0.36 2.52; H 0.31 -2.34 -1.68; H -2.27 -0.05 1.95; H 1.30 2.73 0.24; N 0.38 -0.59 3.00; H 0.18 -2.68 1.53; N 1.85 -0.44 -2.67; N 3.11 -1.03 -0.13; C 0.77 3.15 -0.60; Si 3.15 -0.09 -1.57"}, "highest_top": {"distance_from_the_lowest_site_Å": 5.0, "film's_bonds_changed_since_then": "none", "neighbours_Å": "H 2.35, H 2.39, H 2.58, H 2.73, H 2.73, H 2.92", "guest's_Bader_charge_e": 0.87, "cell's_moment_μB": 0, "film's_strain_energy_eV": 0.46, "atoms_within_3.6_Å_of_the_guest_xyz": "H -0.42 1.40 -1.85; H -1.89 0.90 1.16; H 2.22 -0.32 1.28; H 2.64 -0.58 -0.43; H -0.68 -2.54 0.76; C 2.66 -1.03 0.57; H 0.02 -1.86 2.26; C 0.13 -2.63 1.49; H -2.56 -0.68 1.72; C -2.66 0.41 1.74; Si 1.84 -2.73 0.71; H -2.28 -2.24 -1.21; Si -1.47 2.44 -1.94; H -3.09 0.79 -1.60; N -1.49 3.23 -0.30; H -1.55 -0.27 -3.21"}, "hops": [{"top_eV": 0.32, "neighbours_at_the_top_Å": "H 2.35, H 2.55, H 2.77, H 2.91, N 2.95, H 3.08, N 3.31", "next_site_eV": 0.07, "neighbours_there_Å": "H 2.71, H 2.71, H 2.75, H 2.84, H 2.90, N 3.08", "guest_moves_Å": 2.9, "film's_largest_move_Å": 2.2, "lesser_sites_passed": 1}, {"top_eV": 0.27, "neighbours_at_the_top_Å": "H 2.46, H 2.58, H 2.98, N 3.06, N 3.26", "next_site_eV": 0.0, "neighbours_there_Å": "H 2.70, H 2.81, H 2.83, H 2.90, H 2.99, H 3.08, N 3.27, N 3.28", "guest_moves_Å": 3.0, "film's_largest_move_Å": 1.0}, {"top_eV": 1.02, "neighbours_at_the_top_Å": "H 2.35, H 2.39, H 2.58, H 2.73, H 2.73, H 2.92", "next_site_eV": 0.07, "neighbours_there_Å": "H 2.71, H 2.71, H 2.75, H 2.84, H 2.90, N 3.08", "guest_moves_Å": 8.8, "film's_largest_move_Å": 1.0, "lesser_sites_passed": 4}, {"top_eV": 0.27, "neighbours_at_the_top_Å": "H 2.46, H 2.58, H 2.98, N 3.06, N 3.26", "next_site_eV": 0.0, "neighbours_there_Å": "H 2.70, H 2.81, H 2.83, H 2.90, H 2.99, H 3.08, N 3.27, N 3.28", "guest_moves_Å": 3.0, "film's_largest_move_Å": 1.0}], "film's_bonds_changed_at_the_end": "none", "lasting_change_in_the_film_eV": 0.0}}, "cell 4": {"search": "126 pulls and 3 bands met 44 sites and 12 converged saddles, in 4,902 force calls, of which the last 3,780 gained little or nothing.", "barrier_eV": {"r²SCAN": 0.85, "r²SCAN+rVV10": 0.87, "PBEsol": 0.8, "HSE06": 0.83, "DD-PBE0": 0.84}, "r²SCAN": {"lowest_site": {"film's_bonds_changed": "none", "neighbours_Å": "H 2.67, H 2.71, H 2.73, H 2.80, N 2.93, H 2.95, H 3.10, N 3.18, N 3.50", "guest's_Bader_charge_e": 0.87, "cell's_moment_μB": 0, "film's_strain_energy_eV": 0.26, "atoms_within_3.6_Å_of_the_guest_xyz": "H -1.12 -1.25 2.07; H 0.63 -1.10 2.39; H 1.17 1.12 -2.19; H 1.13 -0.99 -2.36; N -1.39 1.02 -2.37; H 0.37 2.13 2.01; H -0.81 1.08 2.79; H 1.39 -2.44 -1.37; C -0.29 -1.61 2.67; N -1.66 -2.59 -0.82; C 0.96 -2.06 -2.30; H 2.58 -0.68 1.92; C -0.63 2.11 2.47; H 2.87 1.01 1.41; Si 0.10 1.20 -3.24; N -1.75 3.01 -0.41"}, "highest_top": {"distance_from_the_lowest_site_Å": 9.3, "film's_bonds_changed_since_then": "none", "neighbours_Å": "H 2.47, H 2.47, H 2.58, H 2.73, H 2.89", "guest's_Bader_charge_e": 0.89, "cell's_moment_μB": 0, "film's_strain_energy_eV": 0.46, "atoms_within_3.6_Å_of_the_guest_xyz": "H 1.99 1.22 0.80; H -2.14 1.24 -0.11; H -2.38 -0.91 0.41; H -0.21 -2.70 0.32; H 1.01 -2.54 -0.96; C 0.81 -2.96 0.03; H 1.59 0.73 2.53; H 1.04 2.91 -0.36; C -2.44 2.18 -0.56; H 0.53 2.61 -2.03; H -1.27 -0.85 3.06; C -3.29 -0.64 0.95; Si 3.36 0.64 0.69; C 0.46 3.30 -1.19; Si 2.14 -2.54 1.33; N 1.30 -1.93 2.72; C 3.32 -1.26 0.60"}, "hops": [{"top_eV": 0.67, "neighbours_at_the_top_Å": "H 2.34, H 2.55, H 2.64, H 2.73, N 2.89, H 2.92", "next_site_eV": 0.38, "neighbours_there_Å": "H 2.63, H 2.81, H 2.94, H 2.96, H 2.99, H 3.06, N 3.25", "guest_moves_Å": 4.4, "film's_largest_move_Å": 1.4, "lesser_sites_passed": 1}, {"top_eV": 0.57, "neighbours_at_the_top_Å": "H 2.55, H 2.74, H 2.77, H 2.80, H 2.82, H 2.99, N 3.05", "next_site_eV": 0.46, "neighbours_there_Å": "H 2.68, H 2.80, H 2.84, H 2.86, H 2.90, H 2.92, H 2.96, N 3.41", "guest_moves_Å": 3.4, "film's_largest_move_Å": 1.2}, {"top_eV": 0.55, "neighbours_at_the_top_Å": "H 2.66, H 2.69, H 2.81, H 2.86, H 2.99, H 3.02", "next_site_eV": 0.35, "neighbours_there_Å": "H 2.68, H 2.90, H 2.94, H 3.05, H 3.05, H 3.07, H 3.08, H 3.10, N 3.28, N 3.47", "guest_moves_Å": 0.5, "film's_largest_move_Å": 1.9}, {"top_eV": 0.46, "neighbours_at_the_top_Å": "H 2.65, H 2.86, H 2.91, H 2.93, H 2.95, H 3.03, N 3.22, N 3.27", "next_site_eV": 0.05, "neighbours_there_Å": "H 2.59, H 2.73, H 2.79, N 2.92, N 2.99, H 3.01, N 3.17", "guest_moves_Å": 2.5, "film's_largest_move_Å": 1.9, "lesser_sites_passed": 1}, {"top_eV": 0.85, "neighbours_at_the_top_Å": "H 2.47, H 2.47, H 2.58, H 2.73, H 2.89", "next_site_eV": 0.49, "neighbours_there_Å": "H 2.66, H 2.79, H 2.84, H 2.85, H 2.89, H 3.00", "guest_moves_Å": 4.8, "film's_largest_move_Å": 1.6, "lesser_sites_passed": 1}, {"top_eV": 0.58, "neighbours_at_the_top_Å": "H 2.41, H 2.52, H 2.65, H 2.73, H 2.80, N 3.20", "next_site_eV": 0.0, "neighbours_there_Å": "H 2.56, H 2.69, H 2.77, H 2.93, N 2.99, N 3.27", "guest_moves_Å": 3.6, "film's_largest_move_Å": 1.1}], "film's_bonds_changed_at_the_end": "none", "lasting_change_in_the_film_eV": 0.0}}}, "doubts": ["Some of these results are doubtful; see the notes after them."], "notes_on_the_results": {"doubts": ["In cell 2 a clearly lower chain goes 9.5 Å, so the barrier depends much on the distance that is asked."]}, "run_times": ["further relaxations at one charge, in r²SCAN at the searches' cutoff, in our DFT code, 4 runs (141 atoms): 693 to 1,357 s each on 8 vCPUs (AMD EPYC, AMD EPYC 9755, Intel Xeon).", "a stretch of the search for hops, in r²SCAN at the searches' cutoff, in our DFT code, 5 runs (141 atoms): 326 to 7,303 s each on 16 vCPUs (AMD EPYC, Intel Xeon).", "single points in r²SCAN, with the search for lower states, in our DFT code, 12 runs (140 to 141 atoms): 91 to 286 s each on 8 vCPUs (AMD EPYC, AMD EPYC 9755, Intel Xeon).", "single points in r²SCAN, then r²SCAN+rVV10, then PBEsol, with the search for lower states, in our DFT code, 10 runs (141 atoms): 63 to 103 s each on 8 vCPUs (AMD EPYC, AMD EPYC 9755, Intel Xeon).", "single points in HSE06, then DD-PBE0, with the search for lower states, in our DFT code, 10 runs (141 atoms): 15 to 25 s each on one H100.", "relaxations of the film with the guest taken out, in r²SCAN at the searches' cutoff, in our DFT code, 4 runs (140 atoms): 138 to 434 s each on 4 vCPUs (Intel Xeon)."]}